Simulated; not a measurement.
{"formula": "TiSe2", "space_group": "P-3m1", "property": "dilute substitutional solute", "of": {"solute": "Zn"}, "method": {"name": "r²SCAN+rVV10 supercell, relaxed in a fixed cell and corrected for its strain", "program": "dft", "known_error": "In pure non-magnetic metals, plain r²SCAN missed 22 measured heats of solution by 0.13 eV on average and up to 0.5, 32 changes of volume by 0.6 Å³ and up to 3.8, with transition metals' the worst, and 18 bindings with a vacancy by 0.07 eV and up to 0.2, and all three heats at saturation were 0.3 to 0.7 eV too high; no compound was checked."}, "notes": ["One atom of Zn took the place of one of Ti or Se in a supercell of 54 atoms that repeats every 10.6 Å, and the atoms were relaxed in the fixed cell. Each of two unlike sites was calculated."], "caution": "Some of these results are doubtful; see the notes after them.", "values": {"replaces": "Ti", "heat_of_solution_from_its_element_eV": -0.13, "chemical_potential_of_the_replaced_atom_for_that_heat_from_its_element_eV": -3.91, "heat_of_solution_at_saturation_eV": 1.52, "change_of_volume_Å3_per_solute_atom": 0.1}, "structure": {"cell": {"a": 3.543, "c": 6.083}, "sites": [["Ti", "1a", 0, 0, 0], ["Se", "2d", "1/3", "2/3", 0.2501]], "relaxed_in": "r²SCAN+rVV10", "starting_structure": "a measured one from the Crystallography Open Database"}, "ground_state": {"method": "r²SCAN+rVV10", "program": "dft", "energy_above_hull_meV_per_atom": 0, "magnetic_order": "none"}, "notes_on_the_results": {"notes": ["Its heat of solution on Ti is −0.13 eV, counted from hcp Zn (space group P6_3/mmc), so dissolving it gives off heat. That is for the growth of the host that favours the solute most, with a chemical potential, counted from the element at 0 K, of −3.91 eV for Ti, in equilibrium with elemental Se. The heat would be 1.10 eV on Se, in the growth that favours each. So those differences needn't be site preferences. The Zn prefers the site of Ti to that of Se by 2.09 eV where the host is grown poorest in Ti, and the site of Se to that of Ti by 0.50 eV where it is poorest in Se. At saturation the heat on Ti is 1.52 eV, with chemical potentials, counted from the elements at 0 K, of −1.66 eV for Zn and −3.91 eV for Ti, in equilibrium with elemental Se and solid ZnSe from the Materials Project. The higher the heat at saturation, the less dissolves.", "With the Zn on Ti, relaxing moves the nearest atoms: 6 Se by 0.06 Å outwards. The Zn stays on the site, and as nearest neighbours has 6 Se at 2.61 Å. By the cell's stress and the host's bulk modulus, each atom of Zn would hardly change the crystal's volume, by 0.1 Å³. This state has no moments, and no run started with one on the solute.", "On Se the Zn would change the volume by −1.9 Å³, ends 1.09 Å off the site, and has 3 Se at 2.61 to 2.87 Å and 2 Ti at 2.91 Å.", "No site between the atoms was calculated. Each cell was relaxed again after the Zn had been pushed 0.3 Å off its place, so that no symmetry could hold it. That lowered the cell's energy by 0.03 eV for the lone Zn on Se, and the results above are for that form. A lower form may still have been missed. Zero-point motion and the entropy of vibrations are left out.", "The remaining notes are on the crystal's structure and ground state.", "Only estimates put some other structures of this formula higher, so one may still be lower. They rest on stored DFT results in the DFT code's r²SCAN, shifted by a fit to the scale of the DFT code's r²SCAN+rVV10. Only the shift depends on structures that a learned potential relaxed."]}, "run_times": {"this_property": ["Choice of a supercell: 3 s on 16 vCPUs (AMD EPYC).", "r²SCAN+rVV10 single point, 9 runs: from 16 s (3 atoms, 2,592 k-points) to 5.1 min (54 atoms, 144 k-points) on 16 vCPUs (AMD EPYC), summing to 15 min.", "r²SCAN+rVV10 relaxation in a fixed cell, 7 runs (54 atoms, 18 k-points): from 36 s (5 steps) to 3.4 min (10 steps) on 16 vCPUs (AMD EPYC), summing to 10 min.", "Together these used 6.6 vCPU-hours.", "Its runs, timed or not, include those on the perfect crystal, but not any shared ones behind its elements' energies and its competing phases."]}}